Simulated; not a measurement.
{"formula": "BiAsTe3", "space_group": "P2_1/m", "property": "Bader charges", "method": {"name": "r²SCAN+rVV10, with Bader's analysis of the density", "program": "our DFT code", "known_error": "In our tests on over 100 crystals, our DFT code's and VASP's mean charges of an element differed by 0.01 e in the median, and by about 0.3 e at most, in perchlorates, where our DFT code's match a calculation with all the electrons."}, "notes": ["Sites are numbered by element in the order of the structure's list, and are given only where an element's atoms differ by 0.05 e or more.", "A Bader charge is not an oxidation state: in a salt it's usually smaller, and in an alloy it also counts how the atoms share the space.", "Our own script averages the atoms' charges, and gives any maximum of the density on a bond between two like atoms of a non-metal or metalloid to those atoms.", "The values leave out spin–orbit coupling.", "The remaining notes are on the crystal's structure and ground state.", "The ground state's two gaps alone don't show whether spin–orbit coupling has inverted the bands.", "Without spin–orbit coupling, the gap in r²SCAN+rVV10 of a compound of Pb, Bi or Po can be far wider than the real one, as it is in PbTe and Bi₂Te₃.", "With spin–orbit coupling a gap in r²SCAN+rVV10 is usually too narrow, unless the bands are inverted, so it needn't be nearer the real one than the gap without."], "structure": {"cell": {"a": 7.166, "b": 4.177, "c": 11.136, "beta": 99.86}, "sites": [["Bi", "2e", 0.1469, 0.25, 0.1446], ["As", "2e", 0.2701, 0.25, 0.4955], ["Te", "2e", 0.5454, 0.25, 0.3511], ["Te", "2e", 0.7371, 0.25, 0.0292], ["Te", "2e", 0.9538, 0.25, 0.6544]], "relaxed_in": "r²SCAN+rVV10", "starting_structure": "a calculated one from the Alexandria database"}, "values": {"mean_charges_e": {"Bi": 0.76, "As": 0.25, "Te": -0.33}, "charges_of_unlike_sites_e": {"Te1": -0.18, "Te2": -0.45, "Te3": -0.38}, "mean_basin_volumes_Å3": {"Bi": 27.1, "As": 20.5, "Te": 38.9}}, "ground_state": {"method": "r²SCAN+rVV10", "program": "our DFT code", "energy_above_hull_meV_per_atom": 56, "magnetic_order": "none"}, "run_times": {"this_property": ["Our DFT code, r²SCAN+rVV10 single point with Bader charges (10 atoms, 126 k-points): 11 s on 16 vCPUs (AMD EPYC)."]}}